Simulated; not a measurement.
{"formula": "AgGaTeSe", "space_group": "Cc", "property": "point defect", "of": {"defect": "Ag vacancy"}, "method": {"name": "HSE06 supercell at one k-point, with the atoms held where r²SCAN+rVV10 left them after a search in PBEsol, and corrected for its size", "program": "VASP 6.6.1, with our DFT code for the band gap and the permittivities, and pydefect 0.10.1 for the correction", "known_error": "This sort of defect wasn't checked systematically, but donors' levels deeper than 0.1 eV were 0.3 eV from measured ones on average, and anion vacancies' 0.5 eV."}, "notes": ["Charges from +1 to −1 were calculated, in a supercell of 48 atoms whose images lie 11.2 Å apart. There, at one mean-value k-point, away from Γ, VASP relaxed six defect structures with PBEsol, and then, with r²SCAN+rVV10, the best at each charge that the defect held. A relaxation stops, often at its first step in the second functional, once it is predicted to gain under 4 meV more in the first or 8 meV in the second, and that gain is counted. One that runs out of steps may have up to 50 meV left. The size correction (after Kumagai and Oba) uses a static permittivity of 11.2 to 11.7 by axis.", "A shallow level's depth isn't the hybrid's own, since the model takes its mass and permittivity from the study in r²SCAN.", "The remaining notes are on the crystal's structure and ground state.", "r²SCAN+rVV10 puts Cu's and Ag's filled d levels too high, so such a compound's gap is typically 0.6 to 1.1 eV too narrow, and can close."], "structure": {"cell": {"a": 8.706, "b": 8.704, "c": 7.113, "beta": 126.12}, "sites": [["Ag", "4a", 0, 0.135, 0], ["Ga", "4a", 0.0229, 0.3848, 0.4991], ["Te", "4a", 0.152, 0.1351, 0.7505], ["Se", "4a", 0.1268, 0.3899, 0.2485]], "relaxed_in": "r²SCAN+rVV10", "starting_structure": "a calculated one from the Open Quantum Materials Database"}, "values": {"host_band_gap_eV": 1.29, "stable_charges": [0, -1], "transition_levels": [{"charges": "0/-1", "above_valence_band_eV": 0.03, "below_conduction_band_eV": 1.26, "kind": "shallow acceptor"}]}, "ground_state": {"method": "r²SCAN+rVV10", "program": "our DFT code", "energy_above_hull_meV_per_atom": 12, "magnetic_order": "none"}, "notes_on_the_results": {"notes": ["VASP then ran HSE06 on two of the defect's structures and on the perfect cell, with the atoms held. Those are the states that were stable in r²SCAN or might become so, and the hybrid hasn't tested any other charge. The valence-band top is the perfect cell's highest level, moved by r²SCAN's step from its k-point to the true top, and the gap of 1.3 eV is HSE06's by our DFT code. These values leave out spin–orbit coupling, which narrows the ground state's gap by 0.09 eV.", "As the Fermi level rises through the gap, the defect's charge goes from 0 to −1. (0/−1) is shallow: no deeper state of its hole was found, and a hydrogen-like model with a calculated band mass of 0.32 free-electron masses binds it by roughly 0.033 eV. No positive state was found to be stable in the gap.", "Counting from the valence-band top, the study from r²SCAN+rVV10's energies, in the same gap, has (0/−1) shallow, about 0.033 eV from the valence-band top by a hydrogen-like model.", "At a charge of −1, its 2 nearest Se (at first 2.64 Å away) move about 0.15 Å inwards, and its 2 nearest Te (at first 2.77 Å away) move about 0.25 Å inwards."]}, "run_times": {"this_property": ["Our DFT code, r²SCAN single point, 2 runs (8 atoms): 15 s (48 k-points) and 31 s (180 k-points) on 4 vCPUs (AMD EPYC).", "Our DFT code, r²SCAN single point with band energies (8 atoms, 5×5×5 k-mesh, bands at 171 k-points): 18 s on 16 vCPUs (AMD EPYC).", "Our DFT code, r²SCAN single point with band energies, 2 runs (8 atoms): 15 s (80 k-points, bands at 4 k-points) and 20 s (5×5×5 k-mesh, bands at 5 k-points) on 4 vCPUs (AMD EPYC).", "Our DFT code, HSE06 single point with band energies (8 atoms, 75 k-points, bands at 1 k-point): 1.8 min on 16 vCPUs (AMD EPYC).", "Our DFT code, HSE06 single point (8 atoms, 75 k-points): 94 s on 16 vCPUs (AMD EPYC).", "Our DFT code, r²SCAN DFPT Γ-point phonons, permittivity and Born charges with their ground state (8 atoms, 5×5×5 k-mesh, 294-point k-mesh for the density and further k-points of its own for the field's response): 3.2 min on 16 vCPUs (AMD EPYC).", "pydefect, finite-size charge corrections, 6 runs: 2 s each on 4 vCPUs (AMD EPYC), summing to 12 s.", "Its runs, timed or not, include those on the perfect crystal, and the semilocal search for the defect's structures."]}}